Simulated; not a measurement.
{"formula": "Mn2NbV3(PO4)6", "space_group": "P1", "property": "magnetic ground state among collinear orders", "method": {"name": "r²SCAN+U (U = 1.7 eV on Mn and 1 eV on V)", "program": "dft", "known_error": "On oxides and halides with a U in our tests, it told rightly whether a magnet has a net moment or is an antiferromagnet in 158 of 184, missed measured ordered moments by 0.3 μB on average, and gave an order to 10 of 11 that really have none. Its competing phases and elements may have used any of our builds. Put on one zero, their energies agreed within 0.13 meV per atom in nine of ten, but about one magnetic run in fifty ended in another state."}, "notes": ["The moments are spins alone, and a site's is that within a sphere whose radius is about 0.4 of its atom's shortest bond.", "A label such as Mn2 counts that element's sites, in the structure's order.", "In our tests on oxides, the gap in r²SCAN with a U missed measured ones by 0.5 eV on average, and was about as often too wide as too narrow.", "With a U, an order of the d orbitals can distort a crystal far more than it really does."], "caution": "Some of these results are doubtful; see the notes after them.", "structure": {"cell": {"a": 8.579, "b": 8.595, "c": 8.612, "alpha": 119.6, "beta": 90.27, "gamma": 119.86}, "sites": [["Mn", "1a", 0, 0, 0], ["Mn", "1a", 0.4971, 0.0063, 0.5045], ["Nb", "1a", 0.8531, 0.2975, 0.1502], ["V", "1a", 0.1392, 0.7205, 0.8632], ["V", "1a", 0.3531, 0.2908, 0.6462], ["V", "1a", 0.6396, 0.7273, 0.3638], ["P", "1a", 0.0398, 0.8099, 0.2591], ["P", "1a", 0.2512, 0.5102, 0.4677], ["P", "1a", 0.448, 0.2189, 0.9624], ["P", "1a", 0.5347, 0.7955, 0.0449], ["P", "1a", 0.7434, 0.513, 0.5526], ["P", "1a", 0.9562, 0.2188, 0.7533], ["O", "1a", 0.0552, 0.8374, 0.0962], ["O", "1a", 0.0863, 0.3383, 0.2684], ["O", "1a", 0.1139, 0.1947, 0.699], ["O", "1a", 0.1823, 0.6181, 0.6181], ["O", "1a", 0.2321, 0.97, 0.4172], ["O", "1a", 0.2573, 0.0341, 0.9413], ["O", "1a", 0.303, 0.3771, 0.4921], ["O", "1a", 0.3833, 0.8275, 0.0098], ["O", "1a", 0.4113, 0.6869, 0.4491], ["O", "1a", 0.4437, 0.1877, 0.7703], ["O", "1a", 0.4909, 0.4339, 0.1202], ["O", "1a", 0.5069, 0.5888, 0.8864], ["O", "1a", 0.554, 0.8297, 0.2398], ["O", "1a", 0.5835, 0.3247, 0.5565], ["O", "1a", 0.6122, 0.2002, 0.0111], ["O", "1a", 0.6859, 0.6316, 0.5122], ["O", "1a", 0.7352, 0.9882, 0.0734], ["O", "1a", 0.7618, 0.0444, 0.5948], ["O", "1a", 0.8109, 0.401, 0.3889], ["O", "1a", 0.883, 0.8283, 0.3225], ["O", "1a", 0.9078, 0.6823, 0.742], ["O", "1a", 0.9327, 0.1831, 0.9178], ["O", "1a", 0.9876, 0.5778, 0.19], ["O", "1a", 0.9973, 0.4402, 0.826]], "relaxed_in": "r²SCAN+U (U = 1.7 eV on Mn and 1 eV on V)", "starting_structure": "a calculated one from the Materials Project"}, "values": {"magnetic_order": "antiferromagnetic", "kind_of_order_is_decided_in_this_method": true, "net_moment_μB_per_formula_unit": 0.0, "site_moments_μB": {"Mn2": [4.33, -4.33], "Mn1": [4.29, -4.29], "V2": [1.52, -1.52], "V1": [1.5, -1.5], "V3": [1.51, -1.51]}, "list_of_orders": [{"order": "spins opposed in all of the Mn1–V1 pairs at 2.98 Å, all of the Mn1–V2 pairs at 4.97 Å, none of the Mn2–V1 pairs at 4.98 Å, half of the Mn1–V2 pairs at 5.00 Å and all of the Mn2–V1 pairs at 5.00 Å", "energy_meV_per_magnetic_atom": -12.1}, {"order": "the ground state's order (spins opposed in all of the Mn1–V1 pairs at 2.98 Å, all of the Mn1–V2 pairs at 4.97 Å, none of the Mn2–V1 pairs at 4.98 Å, none of the Mn1–V2 pairs at 5.00 Å and half of the Mn2–V1 pairs at 5.00 Å)", "energy_meV_per_magnetic_atom": -12.1}, {"order": "spins opposed in all of the Mn1–V1 pairs at 2.98 Å, all of the Mn1–V2 pairs at 4.97 Å, all of the Mn2–V1 pairs at 4.98 Å, all of the Mn1–V2 pairs at 5.00 Å and all of the Mn2–V1 pairs at 5.00 Å", "energy_meV_per_magnetic_atom": -12.0}, {"order": "Mn opposed to V (spins opposed in all of the Mn1–V1 pairs at 2.98 Å, all of the Mn1–V2 pairs at 4.97 Å, all of the Mn2–V1 pairs at 4.98 Å, all of the Mn1–V2 pairs at 5.00 Å and all of the Mn2–V1 pairs at 5.00 Å)", "energy_meV_per_magnetic_atom": -11.0}, {"order": "parallel spins", "energy_meV_per_magnetic_atom": 0}]}, "ground_state": {"method": "r²SCAN+U", "program": "dft", "energy_above_hull_meV_per_atom": 15}, "notes_on_the_results": {"notes": ["By their coarse meshes of k-points, the list's energies can be several meV off.", "The crystal's relaxation began in space group R3 with 36 atoms in the primitive cell, and didn't keep that symmetry.", "Spins are opposed in all of the Mn1–V1 pairs at 2.94 Å and in all of the Mn2–V3 pairs at 2.96 Å. The spins form alternating (0 1 −1) layers, 1.0 to 2.6 Å apart.", "This is the lowest state found from 64 collinear starts. The list's distances and energies, per Mn or V atom, are from rougher runs with fewer k-points, on the structure relaxed from parallel spins. With the two compared states relaxed and with the full k-points, this state lies 13.4 meV per Mn or V atom below parallel spins. The list leaves out further states, from −11.8 up.", "The electrons with a U may settle in several states, and this is the lowest that a search found in this cell. The orbitals with a U have less symmetry than the starting structure, and the atoms were free to follow. A run that starts from free atoms' orbitals, with high parallel spins, ends instead in a metal. That lies 27 meV per atom above the lowest state that a search of the orbitals finds, with both on a starting guess that a learned potential had relaxed and DFT hadn't."]}}